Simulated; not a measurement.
{"formula": "LaCuOS", "space_group": "P4/nmm", "property": "relaxed structure and ground state", "method": {"name": "r²SCAN+D4", "program": "dft", "in_general": "The crystal is relaxed with density functional theory in a plane-wave PAW code, using r²SCAN+D4, with spin. That is r²SCAN, a meta-GGA functional, with the D4 correction for dispersion forces. DFT starts from a learned potential's guess (PET-MAD or PET-OMat) where that lies near the starting structure, and from the starting structure too where the guess goes far. A few collinear magnetic orders are tried wherever a moment survives, and the relaxation keeps the starting symmetry unless such an order lowers it. All this is at 0 K, for perfectly ordered crystals, without zero-point energy, spin–orbit coupling or a Hubbard U. D4 adds an attraction between pairs of atoms, whose strength goes by their elements, their numbers of neighbours and their estimated charges, and a term for triples. For many elements the pairs' strength can change abruptly with the number of neighbours, which put steps of up to 40 meV per atom in the energies of their measured crystals as we scaled the cells. Such steps turned up with Be, Na, Mg, K, Ca, Cr, Mn, Fe, Co, Ni, Rb, Sr, Tc, Ru, Pd, In, Sn, Cs, Ba, Eu, Re, Os, Tl and Pb, though seldom with some of them. Smaller ones, of up to about 7 meV per atom, also turned up with some of the other elements, most often Mo and W."}, "values": {"volume_Å3_per_atom": 16.69, "density_g_per_cm3": 6.23, "formation_energy_eV_per_atom": -2.298, "band_gap_eV": 1.93, "least_direct_gap_eV": 1.93, "magnetic_order": "none"}, "structure": {"origin_choice": 2, "cell": {"a": 3.967, "c": 8.485}, "sites": [["La", "2c", 0.25, 0.25, 0.3507], ["Cu", "2a", 0.75, 0.25, 0], ["O", "2b", 0.75, 0.25, 0.5], ["S", "2c", 0.25, 0.25, 0.8413]], "relaxed_in": "r²SCAN+D4", "starting_structure": "a measured one from the Crystallography Open Database", "before_relaxation": {"space_group": "P4/nmm", "origin_choice": 2, "cell": {"a": 3.996, "c": 8.517}, "sites": [["La", "2c", 0.25, 0.25, 0.3522], ["Cu", "2a", 0.75, 0.25, 0], ["O", "2b", 0.75, 0.25, 0.5], ["S", "2c", 0.25, 0.25, 0.839]]}}, "measured": ["Measured at an unlisted temperature: a = 3.996 Å and c = 8.517 Å (Ueda and Hosono, Thin Solid Films 411, 115, 2002; COD 1532334). The relaxed volume is 1.8% smaller. In the measured cell, the relaxed fractional coordinates put every atom within 0.02 Å of its measured place."], "notes_on_the_results": {"notes": ["Relaxed LaCuOS: space group P4/nmm, 8 atoms in the primitive cell, 16.69 Å³ per atom, 6.23 g/cm³", "Neighbours: La has 4 O at 2.35 Å and 4 S at 3.24 Å. Cu has 4 S at 2.40 Å and 4 Cu at 2.80 Å [CuS₄ tetrahedron]. O has 4 La at 2.35 Å. S has 4 Cu at 2.40 Å and 4 La at 3.24 Å. The shortest La–Cu distance is 3.58 Å and La–La 3.78 Å.", "Formation energy: −2.298 eV per atom, from double hcp La (space group P6_3/mmc), fcc Cu (space group Fm-3m), O₂ molecules and orthorhombic S₈ (space group Fddd).", "Magnetism: no moments survive from a start with parallel spins.", "Band gap (r²SCAN+D4): 1.93 eV, direct, at Γ."]}, "run_times": {"this_calculation": ["r²SCAN+D4 single point, 2 runs (8 atoms): 7 s (294 k-points) and 13 s (64 k-points, spin-polarised) on 4 vCPUs (Intel Xeon).", "r²SCAN+D4 relaxation (8 atoms, 64 k-points, 6 steps): 9 s on 4 vCPUs (Intel Xeon).", "r²SCAN+D4 single point with band energies, 2 runs (8 atoms, 64 k-points): 9 s (bands at 3 k-points) and 12 s (bands at 63 k-points) on 4 vCPUs (Intel Xeon).", "Together these used 3.3 vCPU-minutes."]}}